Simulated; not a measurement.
{"series": "Permittivity and gap: rutile TiO₂ with 1 M for Ti and 2 Ta for Ti in 8 formula units, in the lowest arrangement found, stress-free", "what_changes": "M", "about": "These values are gathered from the members' own records, and the series may have further members that aren't given here. A pair of members is compared in the methods that have both. The methods disagree on it if two put it in opposite orders, each by more than any stated margin, and it's otherwise too close to tell if one is within that margin. Signs are counted likewise. A percentage is null where the mean size is within the margin. Agreement between methods doesn't show that they're right.", "quantities": [{"quantity": "1000 over the mean static permittivity", "methods_and_checks": ["DFT in VASP at 0 K, in small ordered cells, from structures that the learned potential PET-MAD proposed. Each functional has its own relaxations. A ferroelectric cell's permittivity is that of one frozen domain. So a dopant or strain that makes it more polar can lower it here, and yet raise it at room temperature, by bringing the Curie point nearer. No such permittivity has a check against measurements. Of the checks against measurements that bear on such cells, r²SCAN+rVV10 passed 1 and missed 3, as the members' records say. It missed the check of changes with doping and alloying. A doped cell is one arrangement in one shape of cell, either of which can decide the sign of a change. Undoped rutile TiO₂ is much too soft here. Its permittivity in r²SCAN+rVV10 is about 270 along a and 440 along c, against a measured 90 and 167 at room temperature, and 115 and 251 at 4 K (Samara and Peercy). So it probably turns polar too readily with strain or dopants. In PBEsol even the stress-free crystal distorts, by its vibration at (½, ½, ¼), which the real one doesn't."], "agreement": {"margin": 0.5, "all methods": {"on_each_pair's_order": {"agree": 17, "disagree": 2, "too_close_to_tell": 2}}, "PBEsol against r²SCAN+rVV10": {"on_each_pair's_order": {"agree": 18, "disagree": 2, "too_close_to_tell": 1}, "mean_difference": 4.39, "mean_absolute_difference_as_percent_of_the_mean_size": 36.1}}}, {"quantity": "the permittivity between fields of ±1 MV/cm along the most polarisable axis", "methods_and_checks": ["DFT in VASP at 0 K, in small ordered cells, from structures that the learned potential PET-MAD proposed. Each functional has its own relaxations. Of the checks against measurements that bear on such cells, r²SCAN+rVV10 passed none and missed 1, as the members' records say. A doped cell is one arrangement in one shape of cell, either of which can decide the sign of a change."], "agreement": {"margin": 3.9, "all methods": {"on_each_pair's_order": {"agree": 16, "disagree": 3, "too_close_to_tell": 2}}, "PBEsol against r²SCAN+rVV10": {"on_each_pair's_order": {"agree": 16, "disagree": 2, "too_close_to_tell": 3}, "mean_difference": -11.1, "mean_absolute_difference_as_percent_of_the_mean_size": 31.2}}}, {"quantity": "the gap, in eV", "methods_and_checks": ["DFT in VASP at 0 K, in small ordered cells, from structures that the learned potential PET-MAD proposed. Each functional has its own relaxations, but for the hybrids and any G₀W₀, which are on the r²SCAN+rVV10 structures. Of the checks against measurements that bear on such cells, HSE06 passed 1 and missed none, as the members' records say. A doped cell is one arrangement in one shape of cell, either of which can decide the sign of a change."], "agreement": {"margin": 0.02, "all methods": {"on_each_pair's_order": {"agree": 15, "disagree": 1, "too_close_to_tell": 5}}, "PBEsol against r²SCAN+rVV10": {"on_each_pair's_order": {"agree": 16, "disagree": 1, "too_close_to_tell": 4}, "mean_difference": -0.123, "mean_absolute_difference_as_percent_of_the_mean_size": 14.4}, "HSE06 against r²SCAN+rVV10": {"on_each_pair's_order": {"agree": 18, "disagree": 0, "too_close_to_tell": 3}, "mean_difference": 1.15, "mean_absolute_difference_as_percent_of_the_mean_size": 47.0}, "dielectric-dependent hybrid against r²SCAN+rVV10": {"on_each_pair's_order": {"agree": 19, "disagree": 0, "too_close_to_tell": 2}, "mean_difference": 1.08, "mean_absolute_difference_as_percent_of_the_mean_size": 44.2}}}]}